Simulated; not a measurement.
{"subject": "A step of wet etching: the Si–N bond of Si(NH₂)₃–NH₂, attacked in water by OH⁻ with N(CH₃)₄⁺, with 3 further water molecules", "context": "The cluster is a free molecule that stands for one site of silicon nitride, with no lattice to hold it. The etchant is met in concentrated TMAH. Clusters and etchants are crossed systematically, so this needn't be a workable etch, and one step's rate isn't a film's etch rate.", "cluster_smiles": "N[Si:1](N)(N)[NH2:2]", "etchant_smiles": "[OH-:3].C[N+](C)(C)C", "numbered_atoms": "1 is the centre, 2 leaves it, and 3 or an atom like it attacks. Protons on N, O, S and halogens are free to move, so the names are of the starting forms.", "total_charge": 0, "method": {"search": "A learned potential (OrbMol-v2), with a correction for the solvent that we fitted to DFT, searched at random for the complexes, intermediates and saddles, with protons passing directly or by way of the other molecules. It kept only paths on which the named etchant breaks the named bond, though a water may bind the centre too, and which leave the cluster's other bonds whole. So an attack by another of the molecules, on another bond or on a capping group may be faster. Most of that search ran on a quicker network that we taught to copy the potential, which then refined the lowest. All structures are closed shells, so no path by way of radicals, or of the solid's own electrons and holes, was searched.", "structures_and_vibrations": "B3LYP-D4 in PySCF, in a C-PCM continuum of water with SMD's radii (but at least 2 Å for metals), then converged the lowest candidates, followed each saddle downhill to both its ends by relaxations in short steps, and gave the vibrations, by differences of its forces. Its basis is def2-SVP on H to F, and def2-TZVP on heavier atoms without the main groups' f functions, with diffuse functions on N, chalcogens and halogens. Every structure, vibration and energy here is from DFT or beyond. ", "energies": "Final energies are single points by PySCF, in the def2-TZVPD basis with density fitting, in SMD's continuum of water at 25 °C, with SMD18's radii for Br and I and at least 2 Å for each metal. Elements past Kr have def2's scalar-relativistic core potentials, and there is no other relativity, no spin–orbit coupling and no counterpoise correction. The second continuum is C-PCM, with 1.2 times the van der Waals radii (1.32 Å for H, and at least 2.4 Å for metals) and no surface tensions. The values in a vacuum are on the same structures. There most ions with two or more negative charges don't bind their last electrons, which only the basis holds in. CCSD(T) is a composite estimate of its basis limit in a vacuum, with ωB97M-V's solvation energy added: Hartree–Fock in quadruple zeta, MP2's correlation extrapolated from triple and quadruple zeta (both by PySCF), and Psi4's DLPNO-CCSD(T) less its local MP2 in triple zeta, with its normal cut-offs, but for a tight one on pairs and looser ones on triples. The bases are jun-cc-pV(n+d)Z for H, B to F and Al to Cl, cc-pwCVnZ for the d block, and aug-cc-pwCVnZ less its highest diffuse shell for the heavier p block, with core potentials from Cu on. The d block's outer cores and the heavier p block's d shells are correlated, and other cores are frozen. On 14 small reactions of ours, the local approximation was 0.014 eV (0.6% of their mean size) from canonical CCSD(T) on average, and at most 0.04 eV (3%), and bound every complex a little too weakly.", "charges_and_bond_orders": "Charges, Wiberg's bond orders (both in intrinsic atomic orbitals) and frontier levels are ωB97M-V's in SMD. Atoms are numbered by their lines in that point's own structure, and angles are in degrees.", "free_energies": "A free energy adds to each method's energy the zero-point and thermal terms of a rigid rotor and harmonic oscillator, with Grimme's free-rotor entropy for soft modes, at 1 mol/L. Each state is the lowest arrangement that was found for it, with no symmetry number or entropy of conformers, so values are for one bond. Changes of conformer and of hydrogen bonds, the moves of protons away from an intermediate's centre or within the reactants' and products' complexes, and a metal's uptake of water are all taken to be fast.", "barriers_and_rates": "The barrier is the largest rise in free energy along the path, from the separate reactants, their complex, or any intermediate that is reached before that rise's top. B3LYP-D4, with estimated thermal terms, judges which minima off the path are so reached. But where such a minimum seemed deep enough to raise the barrier, and its way in lay within about 30 kJ/mol of that top, ωB97M-V at 25 °C settles it for all methods. Every method's barrier is along the path that is lowest by ωB97M-V, which needn't be its own lowest. Rates are Eyring's, with no tunnelling or recrossing. The continuum is that of pure water at 25 °C at every temperature, which is a rough stand-in for a hot or concentrated bath, and its own entropy is counted in the energy. Bringing molecules together costs a gas's entropy here, so a barrier from the separate reactants probably grows too fast with temperature, by roughly 15 kJ/mol in 100 K, and these rates give no reliable activation energy."}, "known_errors": "These calculations missed their check against measurements, in every method. On 31 measured rates of molecules in water, ωB97M-V's barriers are 13 kJ/mol (17%) off on average, which is over a hundredfold in rate. It orders 49 of 53 clearly different pairs of molecules' rates rightly, but its differences are about as far off as the measured ones are large. Against 19 etch rates of Si, Ge and their compounds, each taken as one site's barrier, it's 27 kJ/mol (30%) off, and orders only 16 of 21 clear pairs rightly, so it doesn't predict selectivities. Its 22 activation energies are 30 kJ/mol (51%) too low on average. No molecule tested an oxidation, fluoride's attack on Si, or any bond of Si or Ge but Si–O, and nothing tested HfO₂, ZrO₂, a low-k film or any III–V compound but AlN. For Si–N bonds, ωB97M-V's barriers are 38 kJ/mol (40%) too low on average against six etch rates of silicon nitride, and they wrongly make it faster than silica in dilute HF. Water's own path also runs in such a bath, so a barrier above water's doesn't mean that this etchant slows the step. In our own tests, three new searches in place of the one, with an earlier and less thorough way of following them up, moved 102 barriers by 4 kJ/mol (6%) on average, 13 of them by over 10, and by at most 26. Converging and vibrating the structures again in a triple-zeta basis on every atom moved 21 smaller cases' barriers by 1.2 kJ/mol (1.4%) on average, and by at most 4. The forces leave out the grid's response. Adding it, on a finer grid, moved 34 structures' free energies by 0.3 kJ/mol on average (0.4% of a typical barrier), and by at most 3.", "separate_reactants": {"about": "The zero of every level is the cluster alone at 1 mol/L, and the etchant together with its waters at 1 mol/L, each in the continuum. That leaves out the coming together of C₄H₁₂N⁺ and OH⁻ from a dilute bath, whose free energy is +6 kJ/mol by ωB97M-V at 1 mol/L, from three waters round each.", "cluster": {"centre": "Si2", "centre's_charge": 1.73, "centre's_neighbours": [{"atoms": "Si2–N5", "group": "NH₂, which leaves", "length_ang": 1.724, "bond_order": 0.8, "charge": -1.06, "hydrogen_bonds_accepted": 0}, {"atoms": "Si2–N1", "group": "NH₂", "length_ang": 1.724, "bond_order": 0.8, "charge": -1.06, "hydrogen_bonds_accepted": 0, "angle_from_the_leaving_atom": 103}, {"atoms": "Si2–N3", "group": "NH₂", "length_ang": 1.724, "bond_order": 0.8, "charge": -1.06, "hydrogen_bonds_accepted": 0, "angle_from_the_leaving_atom": 103}, {"atoms": "Si2–N4", "group": "NH₂", "length_ang": 1.724, "bond_order": 0.8, "charge": -1.06, "hydrogen_bonds_accepted": 0, "angle_from_the_leaving_atom": 123}], "highest_filled_eV": -9.204, "lowest_empty_eV": 0.841}, "etchant_with_its_waters": {"molecules": "C₄H₁₂N⁺ + OH⁻ + 3 H₂O", "highest_filled_eV": -9.823}}, "mechanism": "associative: the centre takes a new group, and the bond breaks afterwards", "lowest_path_found": [{"point": "the reactants' complex", "molecules": "SiH₈N₄ + C₄H₁₂N⁺ + OH⁻ + 3 H₂O", "free_energy_at_25_C_kJ_per_mol": {"ωB97M-V": 25.1, "PBE0-D3(BJ)": 19.8, "r²SCAN-D4": 20.8, "LC-ωPBE-D3(BJ)": 24.3, "ωB97M-V in C-PCM": 36.3}, "energy_without_thermal_terms_by_ωB97M-V_kJ_per_mol": -40.4, "centre": "Si2", "centre's_charge": 1.74, "centre's_neighbours": [{"atoms": "Si2–N5", "group": "NH₂, which leaves", "length_ang": 1.736, "bond_order": 0.76, "charge": -1.02, "hydrogen_bonds_accepted": 1}, {"atoms": "Si2–N1", "group": "NH₂", "length_ang": 1.718, "bond_order": 0.82, "charge": -1.05, "hydrogen_bonds_accepted": 0, "angle_from_the_leaving_atom": 103}, {"atoms": "Si2–N3", "group": "NH₂", "length_ang": 1.734, "bond_order": 0.76, "charge": -1.01, "hydrogen_bonds_accepted": 1, "angle_from_the_leaving_atom": 103}, {"atoms": "Si2–N4", "group": "NH₂", "length_ang": 1.718, "bond_order": 0.82, "charge": -1.05, "hydrogen_bonds_accepted": 0, "angle_from_the_leaving_atom": 122}]}, {"point": "saddle 1", "what": "Between the two ends of its descents, Si2–O13 forms.", "unstable_mode_per_cm": "158i", "that_mode_mostly_changes": ["Si2–O13"], "free_energy_at_25_C_kJ_per_mol": {"ωB97M-V": 65.9, "PBE0-D3(BJ)": 68.1, "r²SCAN-D4": 64.3, "LC-ωPBE-D3(BJ)": 71.3, "ωB97M-V in C-PCM": 62.0}, "energy_without_thermal_terms_by_ωB97M-V_kJ_per_mol": 5.5, "centre": "Si2", "centre's_charge": 1.7, "centre's_neighbours": [{"atoms": "Si2–N5", "group": "NH₂, which leaves", "length_ang": 1.764, "bond_order": 0.71, "charge": -0.99, "hydrogen_bonds_accepted": 1}, {"atoms": "Si2–N1", "group": "NH₂", "length_ang": 1.767, "bond_order": 0.73, "charge": -1.06, "hydrogen_bonds_accepted": 0, "angle_from_the_leaving_atom": 98}, {"atoms": "Si2–N3", "group": "NH₂", "length_ang": 1.731, "bond_order": 0.78, "charge": -1.04, "hydrogen_bonds_accepted": 0, "angle_from_the_leaving_atom": 118}, {"atoms": "Si2–N4", "group": "NH₂", "length_ang": 1.739, "bond_order": 0.78, "charge": -1.04, "hydrogen_bonds_accepted": 0, "angle_from_the_leaving_atom": 115}, {"atoms": "Si2–O13", "group": "OH", "length_ang": 2.446, "bond_order": 0.18, "charge": -0.92, "hydrogen_bonds_accepted": 2, "angle_from_the_leaving_atom": 81}], "other_imaginary_modes_counted_as_real_per_cm": ["8i"]}, {"point": "intermediate 1", "what": "an adduct", "molecules": "SiH₉N₄O⁻ + C₄H₁₂N⁺ + 3 H₂O", "free_energy_at_25_C_kJ_per_mol": {"ωB97M-V": 44.8, "PBE0-D3(BJ)": 42.5, "r²SCAN-D4": 39.2, "LC-ωPBE-D3(BJ)": 47.4, "ωB97M-V in C-PCM": 50.1}, "energy_without_thermal_terms_by_ωB97M-V_kJ_per_mol": -37.0, "centre": "Si2", "centre's_charge": 1.7, "centre's_neighbours": [{"atoms": "Si2–N5", "group": "NH₂, which leaves", "length_ang": 1.782, "bond_order": 0.7, "charge": -1.01, "hydrogen_bonds_accepted": 1}, {"atoms": "Si2–N1", "group": "NH₂", "length_ang": 1.777, "bond_order": 0.71, "charge": -0.99, "hydrogen_bonds_accepted": 1, "angle_from_the_leaving_atom": 122}, {"atoms": "Si2–N3", "group": "NH₂", "length_ang": 1.786, "bond_order": 0.71, "charge": -1.01, "hydrogen_bonds_accepted": 1, "angle_from_the_leaving_atom": 115}, {"atoms": "Si2–N4", "group": "NH₂", "length_ang": 1.887, "bond_order": 0.56, "charge": -0.98, "hydrogen_bonds_accepted": 1, "angle_from_the_leaving_atom": 89}, {"atoms": "Si2–O14", "group": "OH", "length_ang": 1.813, "bond_order": 0.52, "charge": -0.99, "hydrogen_bonds_accepted": 0, "angle_from_the_leaving_atom": 90}]}, {"point": "saddle 2", "what": "Between the two ends of its descents, H38 moves from O13 to N5.", "unstable_mode_per_cm": "950i", "that_mode_mostly_changes": ["N5–H38", "O13–H38"], "free_energy_at_25_C_kJ_per_mol": {"ωB97M-V": 40.9, "PBE0-D3(BJ)": 35.1, "r²SCAN-D4": 27.8, "LC-ωPBE-D3(BJ)": 42.3, "ωB97M-V in C-PCM": 46.9}, "energy_without_thermal_terms_by_ωB97M-V_kJ_per_mol": -33.0, "note": "By ωB97M-V, with the thermal terms, it lies under a neighbouring minimum, and so is no barrier from that side.", "centre": "Si2", "centre's_charge": 1.7, "centre's_neighbours": [{"atoms": "Si2–N5", "group": "NH₂, which leaves", "length_ang": 1.926, "bond_order": 0.51, "charge": -0.91, "hydrogen_bonds_accepted": 1}, {"atoms": "Si2–N1", "group": "NH₂", "length_ang": 1.785, "bond_order": 0.69, "charge": -1.0, "hydrogen_bonds_accepted": 1, "angle_from_the_leaving_atom": 89}, {"atoms": "Si2–N3", "group": "NH₂", "length_ang": 1.751, "bond_order": 0.77, "charge": -1.05, "hydrogen_bonds_accepted": 0, "angle_from_the_leaving_atom": 92}, {"atoms": "Si2–N4", "group": "NH₂", "length_ang": 1.785, "bond_order": 0.69, "charge": -1.0, "hydrogen_bonds_accepted": 1, "angle_from_the_leaving_atom": 88}, {"atoms": "Si2–O6", "group": "OH", "length_ang": 1.797, "bond_order": 0.53, "charge": -0.98, "hydrogen_bonds_accepted": 0, "angle_from_the_leaving_atom": 179}], "other_changing_bonds": [{"atoms": "N5–H38", "length_ang": 1.349, "bond_order": 0.41}, {"atoms": "O13–H38", "length_ang": 1.182, "bond_order": 0.47}]}, {"point": "intermediate 2", "what": "an adduct", "molecules": "SiH₁₀N₄O + C₄H₁₂N⁺ + OH⁻ + 2 H₂O", "free_energy_at_25_C_kJ_per_mol": {"ωB97M-V": 13.7, "PBE0-D3(BJ)": 17.5, "r²SCAN-D4": 10.0, "LC-ωPBE-D3(BJ)": 17.9, "ωB97M-V in C-PCM": 20.9}, "energy_without_thermal_terms_by_ωB97M-V_kJ_per_mol": -57.0, "centre": "Si2", "centre's_charge": 1.72, "centre's_neighbours": [{"atoms": "Si2–N5", "group": "NH₃, which leaves", "length_ang": 2.219, "bond_order": 0.29, "charge": -0.78, "hydrogen_bonds_accepted": 0}, {"atoms": "Si2–N1", "group": "NH₂", "length_ang": 1.745, "bond_order": 0.76, "charge": -1.05, "hydrogen_bonds_accepted": 0, "angle_from_the_leaving_atom": 83}, {"atoms": "Si2–N3", "group": "NH₂", "length_ang": 1.742, "bond_order": 0.78, "charge": -1.05, "hydrogen_bonds_accepted": 0, "angle_from_the_leaving_atom": 84}, {"atoms": "Si2–N4", "group": "NH₂", "length_ang": 1.767, "bond_order": 0.7, "charge": -1.01, "hydrogen_bonds_accepted": 1, "angle_from_the_leaving_atom": 84}, {"atoms": "Si2–O6", "group": "OH", "length_ang": 1.71, "bond_order": 0.64, "charge": -1.0, "hydrogen_bonds_accepted": 0, "angle_from_the_leaving_atom": 178}]}, {"point": "saddle 3", "what": "Between the two ends of its descents, Si2–N5 breaks.", "unstable_mode_per_cm": "118i", "that_mode_mostly_changes": ["Si2–N5"], "free_energy_at_25_C_kJ_per_mol": {"ωB97M-V": 14.0, "PBE0-D3(BJ)": 18.4, "r²SCAN-D4": 11.1, "LC-ωPBE-D3(BJ)": 19.5, "ωB97M-V in C-PCM": 19.4}, "energy_without_thermal_terms_by_ωB97M-V_kJ_per_mol": -54.8, "centre": "Si2", "centre's_charge": 1.74, "centre's_neighbours": [{"atoms": "Si2–N5", "group": "NH₃, which leaves", "length_ang": 2.383, "bond_order": 0.22, "charge": -0.8, "hydrogen_bonds_accepted": 0}, {"atoms": "Si2–N1", "group": "NH₂", "length_ang": 1.74, "bond_order": 0.77, "charge": -1.05, "hydrogen_bonds_accepted": 0, "angle_from_the_leaving_atom": 81}, {"atoms": "Si2–N3", "group": "NH₂", "length_ang": 1.737, "bond_order": 0.78, "charge": -1.05, "hydrogen_bonds_accepted": 0, "angle_from_the_leaving_atom": 82}, {"atoms": "Si2–N4", "group": "NH₂", "length_ang": 1.761, "bond_order": 0.71, "charge": -1.01, "hydrogen_bonds_accepted": 1, "angle_from_the_leaving_atom": 82}, {"atoms": "Si2–O6", "group": "OH", "length_ang": 1.692, "bond_order": 0.67, "charge": -0.99, "hydrogen_bonds_accepted": 0, "angle_from_the_leaving_atom": 178}]}, {"point": "the products' complex", "molecules": "SiH₆N₃O⁻ + C₄H₁₂N⁺ + NH₃ + 3 H₂O", "free_energy_at_25_C_kJ_per_mol": {"ωB97M-V": -37.5, "PBE0-D3(BJ)": -39.6, "r²SCAN-D4": -43.4, "LC-ωPBE-D3(BJ)": -33.7, "ωB97M-V in C-PCM": -35.8}, "energy_without_thermal_terms_by_ωB97M-V_kJ_per_mol": -103.7, "centre": "Si2", "centre's_charge": 1.74, "centre's_neighbours": [{"atoms": "Si2–N5", "group": "NH₃, which leaves", "length_ang": 4.695, "bond_order": 0, "charge": -0.84, "hydrogen_bonds_accepted": 1}, {"atoms": "Si2–N1", "group": "NH₂", "length_ang": 1.737, "bond_order": 0.77, "charge": -1.06, "hydrogen_bonds_accepted": 0}, {"atoms": "Si2–N3", "group": "NH₂", "length_ang": 1.762, "bond_order": 0.7, "charge": -1.02, "hydrogen_bonds_accepted": 1}, {"atoms": "Si2–N4", "group": "NH₂", "length_ang": 1.734, "bond_order": 0.77, "charge": -1.06, "hydrogen_bonds_accepted": 0}, {"atoms": "Si2–O6", "group": "O", "length_ang": 1.602, "bond_order": 0.93, "charge": -1.09, "hydrogen_bonds_accepted": 2}]}], "barrier": {"at_25_C_kJ_per_mol": {"ωB97M-V": 65.9, "PBE0-D3(BJ)": 68.1, "r²SCAN-D4": 64.3, "LC-ωPBE-D3(BJ)": 71.3, "ωB97M-V in C-PCM": 62.0}, "range_over_the_methods_kJ_per_mol": 9.3, "that_range_as_percent_of_ωB97M-V's_barrier": 14, "by_ωB97M-V_it_runs": "from the separate reactants to saddle 1", "its_parts_by_ωB97M-V_kJ_per_mol": {"energy_in_a_vacuum": -21.0, "the_continuum": 26.4, "zero_point_energy": 9.5, "thermal_enthalpy": -1.0, "minus_T_times_entropy": 51.9}, "the_same_rise_by_the_structures'_B3LYP-D4_kJ_per_mol": 74.3}, "rates": [{"celsius": 25, "barrier_by_ωB97M-V_kJ_per_mol": 65.9, "log10_of_the_rate_per_second_with_1_mol_per_L_of_etchant_with_its_parts_together": {"ωB97M-V": 1.3, "PBE0-D3(BJ)": 0.9, "r²SCAN-D4": 1.5, "LC-ωPBE-D3(BJ)": 0.3, "ωB97M-V in C-PCM": 1.9}}, {"celsius": 80, "barrier_by_ωB97M-V_kJ_per_mol": 76.0, "log10_of_the_rate_per_second_with_1_mol_per_L_of_etchant_with_its_parts_together": {"ωB97M-V": 1.6, "PBE0-D3(BJ)": 1.3, "r²SCAN-D4": 1.9, "LC-ωPBE-D3(BJ)": 0.8, "ωB97M-V in C-PCM": 2.2}}], "net_reaction": {"about": "That bond's reaction with the neutral reagent, between separate molecules in the continuum with no explicit water, each at 1 mol/L but for water, which is pure. Against eight measured equilibria, ωB97M-V's net reactions are 28 kJ/mol (109%) too favourable for the four in which HF replaces a borate's OH, and 6 (47%) off on average for the rest.", "smiles": "N[Si](N)(N)N + O >> N + N[Si](N)(N)O", "free_energy_at_25_C_kJ_per_mol": {"ωB97M-V": -51.2, "PBE0-D3(BJ)": -48.8, "r²SCAN-D4": -53.6, "LC-ωPBE-D3(BJ)": -48.7, "CCSD(T)": -50.5, "ωB97M-V in C-PCM": -54.9}, "energy_without_thermal_terms_by_ωB97M-V_kJ_per_mol": -41.9}, "starts_in_the_search": 8048, "series": ["Si–NH₂, with NH₂ or OH on the centre, in which what changes is the number of OH groups on the centre", "Si–NH₂, with NH₂ or F on the centre, in which what changes is the number of F groups on the centre", "Si–NH₂, with NH₂ or NHSiH₃ on the centre, in which what changes is the number of NHSiH₃ groups on the centre", "Si(NH₂)₃ bound to N, in which what changes is the group that leaves", "Si(NH₂)₃–NH₂ with each etchant"], "structures_ang": {"the separate cluster": ["N -1.198 -1.166 0.421", "Si 0.000 -0.001 -0.001", "N 0.064 1.573 0.702", "N -0.334 0.322 -1.661", "N 1.466 -0.730 0.536", "H -1.166 -1.616 1.333", "H -2.162 -1.032 0.125", "H -0.646 2.262 0.464", "H 0.356 1.682 1.670", "H -0.529 -0.448 -2.296", "H 0.169 1.063 -2.143", "H 2.333 -0.197 0.517", "H 1.647 -1.711 0.332"], "the reactants' complex": ["N -0.871 -0.820 2.719", "Si 0.231 -1.867 1.920", "N 1.276 -1.311 0.653", "N 1.326 -2.375 3.142", "N -0.811 -2.985 1.097", "O 1.837 -3.387 -1.290", "C -1.125 1.328 -0.614", "N -0.485 2.606 -0.163", "C -0.243 3.488 -1.350", "C 0.821 2.304 0.510", "C -1.393 3.303 0.805", "O -1.905 -1.928 -1.382", "O 0.240 -2.050 -2.941", "O 1.691 0.111 -2.917", "H -1.712 -0.508 2.239", "H -0.518 -0.086 3.330", "H 0.823 -0.859 -0.141", "H 2.075 -0.744 0.934", "H 2.167 -2.890 2.890", "H 0.969 -2.692 4.041", "H -1.587 -3.374 1.633", "H -0.355 -3.741 0.585", "H 1.774 -2.767 -0.527", "H -2.073 1.569 -1.109", "H -1.302 0.700 0.266", "H -0.447 0.824 -1.310", "H -1.207 3.702 -1.827", "H 0.228 4.416 -1.005", "H 0.419 2.959 -2.046", "H 1.269 3.249 0.837", "H 0.627 1.651 1.369", "H 1.474 1.799 -0.210", "H -1.556 2.644 1.665", "H -0.913 4.236 1.124", "H -2.343 3.515 0.300", "H -1.566 -2.242 -0.512", "H -1.110 -1.985 -1.998", "H 1.241 -2.946 -1.972", "H 0.108 -2.417 -3.826", "H 1.120 -0.735 -2.941", "H 1.808 0.305 -1.976"], "saddle 1": ["N 0.797 1.296 -2.422", "Si -0.312 0.015 -1.917", "N 0.794 -0.925 -0.972", "N -1.580 0.868 -1.089", "N -0.746 -0.588 -3.517", "O -0.645 -4.009 -2.317", "C 1.053 2.454 1.543", "N 0.672 1.488 2.624", "C -0.812 1.279 2.606", "C 1.083 2.039 3.955", "C 1.363 0.178 2.385", "O -1.737 -2.025 1.309", "O -1.728 -1.870 -1.264", "O 0.971 -2.593 -4.252", "H 1.298 1.774 -1.674", "H 0.415 2.009 -3.043", "H 1.764 -0.930 -1.277", "H 0.514 -1.848 -0.658", "H -1.324 1.764 -0.679", "H -2.195 0.355 -0.464", "H -0.718 0.127 -4.246", "H 0.381 -1.815 -3.990", "H -1.084 -3.184 -1.917", "H 0.540 3.406 1.728", "H 0.745 2.036 0.579", "H 2.140 2.594 1.568", "H -1.093 0.874 1.629", "H -1.073 0.572 3.402", "H -1.302 2.246 2.776", "H 0.801 1.319 4.732", "H 0.566 2.993 4.113", "H 2.170 2.189 3.950", "H 1.072 -0.195 1.394", "H 1.057 -0.523 3.171", "H 2.446 0.347 2.426", "H -1.753 -1.973 0.282", "H -2.058 -2.913 1.517", "H -2.630 -1.726 -1.582", "H -1.645 -1.064 -3.572", "H -0.037 -3.645 -2.990", "H 1.830 -2.400 -3.848"], "intermediate 1": ["N -3.364 -1.555 -1.337", "Si -2.648 -0.486 -0.112", "N -3.218 -0.422 1.580", "N -1.356 -1.802 0.286", "N -1.331 0.649 -0.502", "O -1.591 -1.454 -3.514", "C 2.000 2.296 0.584", "N 2.782 1.023 0.463", "C 2.131 -0.044 1.292", "C 4.183 1.246 0.949", "C 2.816 0.591 -0.972", "O 0.377 -2.256 -1.676", "O -1.263 1.560 2.184", "O -3.878 0.758 -0.588", "H -3.274 -2.558 -1.186", "H -4.324 -1.348 -1.608", "H -3.045 -1.237 2.166", "H -4.169 -0.093 1.736", "H -1.783 -2.685 0.578", "H -0.772 -1.523 1.078", "H -0.438 0.240 -0.766", "H -1.552 1.401 -1.151", "H -0.801 -1.748 -3.007", "H 1.982 2.594 1.638", "H 0.982 2.112 0.223", "H 2.492 3.065 -0.024", "H 1.109 -0.191 0.929", "H 2.120 0.286 2.337", "H 2.711 -0.968 1.186", "H 4.739 0.306 0.851", "H 4.643 2.030 0.336", "H 4.141 1.558 2.000", "H 3.383 -0.344 -1.041", "H 1.787 0.437 -1.315", "H 3.302 1.379 -1.560", "H 0.549 -3.209 -1.689", "H -0.306 -2.111 -0.900", "H -2.012 0.914 2.255", "H -1.068 1.428 1.220", "H -2.289 -1.433 -2.800", "H -3.748 1.594 -0.122"], "saddle 2": ["N -0.499 -2.547 -0.549", "Si 1.232 -2.205 -0.279", "N 2.270 -3.424 0.431", "N 1.852 -0.609 -0.783", "N 1.588 -2.845 -2.061", "O 0.865 -1.595 1.372", "C 0.123 2.054 0.879", "N -1.062 2.400 1.730", "C -0.666 3.422 2.752", "C -1.557 1.166 2.422", "C -2.152 2.958 0.863", "O 0.155 0.658 -2.610", "O 0.269 -1.720 -3.905", "O -2.057 -0.323 -1.189", "H -0.732 -3.186 -1.307", "H -0.997 -2.850 0.287", "H 2.962 -3.917 -0.124", "H 2.565 -3.341 1.400", "H 2.588 -0.618 -1.488", "H 2.157 -0.010 -0.017", "H 2.579 -2.757 -2.303", "H 1.389 -3.846 -2.135", "H 0.203 -0.892 1.361", "H 0.468 2.963 0.374", "H -0.184 1.301 0.146", "H 0.911 1.653 1.527", "H -0.307 4.316 2.230", "H -1.544 3.662 3.364", "H 0.131 2.998 3.376", "H -1.836 0.430 1.659", "H -2.426 1.433 3.035", "H -0.749 0.775 3.052", "H -2.428 2.199 0.122", "H -3.010 3.204 1.499", "H -1.773 3.858 0.365", "H 0.731 0.315 -1.867", "H 0.156 -0.129 -3.218", "H 0.896 -2.244 -3.051", "H 0.814 -1.768 -4.703", "H -1.409 0.187 -1.722", "H -1.515 -1.126 -0.934"], "intermediate 2": ["N -3.649 0.025 1.090", "Si -2.558 1.096 0.249", "N -3.146 2.237 -0.929", "N -0.998 1.412 1.016", "N -3.320 2.583 1.710", "O -1.997 -0.021 -0.918", "C 2.740 0.557 0.675", "N 2.861 -0.309 -0.542", "C 4.132 0.020 -1.265", "C 1.694 -0.063 -1.451", "C 2.876 -1.750 -0.129", "O -0.356 -1.104 2.204", "O 0.025 -3.302 -2.176", "O -1.065 -2.399 -0.008", "H -3.525 -0.973 0.935", "H -3.942 0.192 2.049", "H -3.835 2.949 -0.704", "H -3.295 1.887 -1.872", "H -0.210 1.371 0.371", "H -0.882 2.234 1.605", "H -2.945 3.520 1.539", "H -4.340 2.664 1.675", "H -1.661 -0.890 -0.561", "H 1.811 0.297 1.194", "H 3.605 0.370 1.322", "H 2.720 1.606 0.356", "H 4.100 1.075 -1.561", "H 4.975 -0.162 -0.588", "H 4.207 -0.623 -2.150", "H 0.774 -0.330 -0.919", "H 1.811 -0.690 -2.342", "H 1.683 0.998 -1.725", "H 2.964 -2.369 -1.029", "H 3.735 -1.912 0.533", "H 1.939 -1.970 0.395", "H -0.611 -1.648 1.397", "H -3.079 2.344 2.675", "H -0.418 -2.836 -2.899", "H -0.418 -2.945 -1.323", "H -0.571 -0.182 1.911", "H -1.831 -2.957 0.189"], "saddle 3": ["N -3.645 0.016 1.095", "Si -2.536 1.029 0.216", "N -3.127 2.194 -0.929", "N -1.012 1.381 1.024", "N -3.366 2.641 1.762", "O -1.980 -0.087 -0.929", "C 2.745 0.594 0.663", "N 2.851 -0.272 -0.557", "C 4.105 0.068 -1.303", "C 1.665 -0.037 -1.443", "C 2.886 -1.713 -0.143", "O -0.327 -1.137 2.186", "O 0.138 -3.355 -2.145", "O -1.043 -2.427 -0.031", "H -3.516 -0.988 0.990", "H -3.925 0.231 2.047", "H -3.803 2.906 -0.674", "H -3.317 1.847 -1.867", "H -0.214 1.400 0.389", "H -0.949 2.192 1.634", "H -2.993 3.577 1.581", "H -4.385 2.718 1.718", "H -1.640 -0.961 -0.573", "H 1.827 0.329 1.198", "H 3.623 0.414 1.294", "H 2.712 1.643 0.343", "H 4.059 1.122 -1.599", "H 4.962 -0.106 -0.641", "H 4.169 -0.575 -2.188", "H 0.758 -0.310 -0.895", "H 1.770 -0.663 -2.336", "H 1.641 1.024 -1.719", "H 3.758 -1.866 0.504", "H 1.961 -1.940 0.398", "H 2.962 -2.332 -1.044", "H -0.582 -1.680 1.380", "H -3.133 2.417 2.732", "H -0.413 -3.079 -2.892", "H -0.343 -2.991 -1.317", "H -0.552 -0.215 1.899", "H -1.792 -3.006 0.169"], "the products' complex": ["N -1.691 -2.690 -0.248", "Si -1.773 -1.406 0.919", "N -2.915 -1.609 2.245", "N -2.513 -0.110 0.037", "N -0.331 3.061 0.811", "O -0.319 -1.203 1.562", "C 0.591 1.345 -2.316", "N 1.694 0.416 -1.911", "C 2.071 0.681 -0.484", "C 2.884 0.639 -2.794", "C 1.227 -1.002 -2.050", "O -0.003 1.111 2.808", "O 1.702 -2.744 1.051", "O -2.647 0.811 3.705", "H -1.073 -3.475 -0.054", "H -2.551 -3.026 -0.677", "H -3.884 -1.795 1.981", "H -2.645 -2.300 2.946", "H -2.122 0.141 -0.869", "H -2.775 0.734 0.542", "H 0.539 3.355 0.363", "H -0.799 3.911 1.132", "H -0.916 2.662 0.074", "H -0.270 1.168 -1.662", "H 0.327 1.140 -3.360", "H 0.945 2.377 -2.205", "H 2.404 1.722 -0.400", "H 1.193 0.506 0.145", "H 2.879 -0.005 -0.206", "H 3.209 1.681 -2.684", "H 2.590 0.438 -3.831", "H 3.682 -0.045 -2.483", "H 0.949 -1.174 -3.096", "H 2.046 -1.668 -1.757", "H 0.363 -1.155 -1.394", "H -0.094 0.232 2.323", "H -0.095 1.806 2.102", "H 0.897 -2.152 1.252", "H 1.757 -3.350 1.803", "H -1.712 1.011 3.467", "H -2.821 -0.037 3.214"]}, "run_times": ["search by a learned potential (OrbMol-v2) plus a model of solvation (41 atoms): 1,484 s on 32 vCPUs (AMD EPYC).", "convergence of saddles, with the descents to their ends, by B3LYP-D4 in C-PCM water, in PySCF, 3 runs (41 atoms): 1,243 to 1,355 s each on 16 vCPUs (AMD EPYC, Intel Xeon).", "relaxation of the lowest candidates by B3LYP-D4 in C-PCM water, in PySCF, 5 runs (41 atoms): 69 to 1,131 s each on 16 vCPUs (AMD EPYC).", "vibrations by B3LYP-D4 in C-PCM water, in PySCF, 7 runs (41 atoms): 1,333 to 2,511 s each on 32 vCPUs (AMD EPYC, Intel Xeon).", "search by a learned potential (OrbMol-v2) plus a model of solvation, 3 runs (12 to 28 atoms): 99 to 2,044 s each on 16 vCPUs (AMD EPYC).", "relaxation of the lowest candidates by B3LYP-D4 in C-PCM water, in PySCF, 4 runs (3 to 13 atoms): 17 to 146 s each on 4 vCPUs (AMD EPYC, Intel Xeon).", "vibrations by B3LYP-D4 in C-PCM water, in PySCF, 4 runs (3 to 13 atoms): 7 to 191 s each on 4 vCPUs (AMD EPYC).", "relaxation of the lowest candidates by B3LYP-D4 in C-PCM water, in PySCF (28 atoms): 419 s on 8 vCPUs (AMD EPYC).", "vibrations by B3LYP-D4 in C-PCM water, in PySCF (28 atoms): 659 s on 16 vCPUs (AMD EPYC).", "search by a learned potential (OrbMol-v2) plus a model of solvation, 2 runs (3 to 4 atoms): 10 to 14 s each on 4 vCPUs (AMD EPYC).", "def2-TZVPD single points in PySCF, in four functionals in SMD water, and in ωB97M-V also in C-PCM and a vacuum, 7 runs (41 atoms): 1,505 to 1,629 s each on 8 vCPUs (Intel Xeon).", "def2-TZVPD single points in PySCF, in four functionals in SMD water, and in ωB97M-V also in C-PCM and a vacuum, 5 runs (3 to 28 atoms): 14 to 758 s each on 4 vCPUs (AMD EPYC)."]}